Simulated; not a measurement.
{"formula": "CsIr(PO4)2", "space_group": "R-3", "property": "band gap", "method": {"name": "HSE06, without phonons or spin–orbit coupling", "program": "The DFT code (and the DFT code for the ground state's spin–orbit coupling)", "known_error": "In our one test on a magnet of a 4d or 5d metal HSE06's gap was about 2 eV wider than the measured one, and in 44 magnetic insulators of 3d metals it missed by 0.7 eV on average."}, "notes": ["The least direct gap is taken within one spin.", "HSE06's band edges were sought on its k-mesh, at points where the ground state's bands lie at or near their edges, and where its own levels pointed to a narrower gap. So a place that symmetry doesn't fix is usually taken from those bands, and is only rough.", "HSE06 with spin–orbit coupling isn't set up here for magnets.", "Spin–orbit coupling, which is left out, may change this gap.", "An atomic sphere holds only a third to three quarters of a 4d or 5d ion's spin.", "Coordinates of k are in the reciprocal axes of the conventional cell.", "The remaining notes are on the crystal's structure and ground state.", "The ground state's two gaps alone don't show whether spin–orbit coupling has inverted the bands.", "Without a U, r²SCAN can turn an insulating oxide or halide with moments into a metal.", "The magnetic orders were compared without spin–orbit coupling, which is strong on Ir, and can change which is lowest.", "r²SCAN can give a metal moments that are too large, or that the real one lacks, and can choose the wrong order."], "caution": "Some of these results are doubtful; see the notes after them.", "structure": {"cell": {"a": 4.822, "c": 27.584}, "sites": [["Cs", "3a", 0, 0, 0], ["Ir", "3b", 0, 0, 0.5], ["P", "6c", 0, 0, 0.2281], ["O", "6c", 0, 0, 0.2819], ["O", "18f", 0.0162, 0.382, 0.8745]], "relaxed_in": "r²SCAN", "starting_structure": "a calculated one from the Alexandria database"}, "values": {"band_gap_eV": 1.04, "gap_type": "indirect", "valence_top_at": "near k = (0.29, 0.36, 1)", "conduction_bottom_at": "Γ", "least_direct_gap_eV": 1.2, "least_direct_gap_at": "zone-boundary point k = (0.5, 0, 0.5)", "band_gap_with_spin_orbit_eV": null, "sizes_of_the_largest_moments_within_atomic_spheres_μB": {"Ir": 0.87}}, "ground_state": {"method": "r²SCAN", "program": "The DFT code, and the DFT code for spin–orbit coupling, in r²SCAN's locally collinear form", "energy_above_hull_meV_per_atom": 22, "band_gap_eV": 0.0, "band_gap_with_spin_orbit_eV": 0.07, "magnetic_order": "ferromagnetic", "kind_of_order_is_decided_in_this_method": false}, "notes_on_the_results": {"notes": ["Both edges belong to the minority spin.", "HSE06 can hold up moments and open a false gap in a compound of a 4d or 5d metal that is really a metal, as many ruthenates and molybdates are.", "The structure was relaxed as a metal's, since r²SCAN leaves it no gap.", "The remaining notes are on the crystal's structure and ground state.", "The magnetic order is undecided, since the lowest states are too close to rank with confidence.", "By the formula's charges, its Ir has four 5d electrons, and in an octahedron spin–orbit coupling usually leaves such an ion with no moment (J = 0). So the real crystal may well have no moments on Ir, and no order of them. In our tests K₂OsBr₆ and Ba₂YIrO₆ kept their moments even with the coupling, though both are really non-magnetic (Warzanowski et al., doi:10.1103/PhysRevB.108.125120, 2023; and Hammerath et al., arXiv:1707.06027, 2017).", "The run with the coupling has a gap of 0.07 eV, and the ground state has none without it, where one under 0.05 eV counts as none. The run with the coupling was started afresh, and also from larger moments. The starts ended within 0.1 meV per atom of each other, and the first is given.", "With spin–orbit coupling, Ir's spin density can point many ways within each atom, and r²SCAN has no unique form for that. The run with it takes the locally collinear form, which follows the spin's direction at each point. The gap and Ir's spin can depend strongly on that choice, and on the code. The projected form, which is the DFT code's default and takes only the spin along one axis, tends to give narrower gaps, and the multicollinear form wider ones. None is known to be the most accurate."]}, "run_times": {"this_property": ["HSE06 single point with band energies, 2 runs (12 atoms, 96 k-points, bands at 7 k-points, spin-polarised): 1.9 to 2.0 min each on 16 vCPUs (Intel Xeon)."]}}